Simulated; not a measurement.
{"formula": "Be3Al2Si6O18", "space_group": "P6/mcc", "property": "relaxed structure and ground state", "method": {"name": "revPBE", "program": "dft", "in_general": "The crystal is relaxed with density functional theory in a plane-wave PAW code, using revPBE, a GGA functional, with spin. DFT starts from a learned potential's guess (PET-MAD or PET-OMat) where that lies near the starting structure, and from the starting structure too where the guess goes far. A few collinear magnetic orders are tried wherever a moment survives, and the relaxation keeps the starting symmetry unless such an order lowers it. All this is at 0 K, for perfectly ordered crystals, without zero-point energy, spin–orbit coupling, a Hubbard U or long-range dispersion forces."}, "structure": {"cell": {"a": 9.356, "c": 9.314}, "sites": [["Be", "6f", 0.5, 0, 0.25], ["Al", "4c", "1/3", "2/3", 0.25], ["Si", "12l", 0.1147, 0.3867, 0], ["O", "12l", 0.0738, 0.7652, 0], ["O", "24m", 0.1445, 0.4979, 0.1456]], "relaxed_in": "revPBE", "starting_structure": "a measured one from the Crystallography Open Database", "before_relaxation": {"space_group": "P6/mcc", "cell": {"a": 9.208, "c": 9.188}, "sites": [["Be", "6f", 0.5, 0, 0.25], ["Al", "4c", "1/3", "2/3", 0.25], ["Si", "12l", 0.1159, 0.3876, 0], ["O", "12l", 0.0734, 0.7631, 0], ["O", "24m", 0.1456, 0.4985, 0.1453]]}}, "values": {"volume_Å3_per_atom": 12.17, "density_g_per_cm3": 2.53, "formation_energy_eV_per_atom": -2.666, "band_gap_eV": 5.38, "least_direct_gap_eV": 5.45, "magnetic_order": "none"}, "measured": ["Measured at an unlisted temperature: a = 9.208 Å and c = 9.188 Å (Hazen et al., American Mineralogist 71, 977, 1986; COD 9001018). The relaxed volume is 4.7% larger. In the measured cell, the relaxed fractional coordinates put every atom within 0.02 Å of its measured place."], "notes_on_the_results": {"notes": ["Relaxed Be₃Al₂Si₆O₁₈: space group P6/mcc, 58 atoms in the primitive cell, 12.17 Å³ per atom, 2.53 g/cm³", "Neighbours: Be has 4 O at 1.67 Å [BeO₄, with angles of 91, 109 and 131°]. Al has 6 O at 1.94 Å [AlO₆ octahedron, angles 76 to 97°]. Si has 4 O (2 at 1.62 and 2 at 1.65 Å) [SiO₄ tetrahedron]. O1 has 2 Si at 1.62 Å (168° apart). O2 has 1 Si at 1.65 Å, 1 Be at 1.67 Å and 1 Al at 1.94 Å. The shortest Be–Al distance is 2.70 Å, Be–Si 2.97 Å, Si–Si 3.22 Å and Al–Si 3.33 Å.", "Formation energy: −2.666 eV per atom, from hcp Be (space group P6_3/mmc), fcc Al (space group Fm-3m), Si (space group Fd-3m) and O₂ molecules.", "Magnetism: no moments survive from a start with parallel spins.", "Band gap (revPBE): 5.38 eV, indirect, from K to Γ. The least direct gap is 5.45 eV, at Γ."]}, "run_times": {"this_calculation": ["The learned potential PET-MAD, first guess at the structure, which DFT may not use (58 atoms): 14 s on 4 vCPUs (Intel Xeon).", "revPBE single point, 2 runs (58 atoms): 5 s (4×4×4 k-mesh) and 14 s (3×3×3 k-mesh, spin-polarised) on 16 vCPUs (AMD EPYC).", "revPBE relaxation (58 atoms, 3×3×3 k-mesh, 7 steps): 57 s on 16 vCPUs (AMD EPYC).", "revPBE single point with band energies, 3 runs (58 atoms, 3×3×3 k-mesh): from 11 s (bands at 12 k-points) to 17 s (bands at 40 k-points) on 16 vCPUs (AMD EPYC), summing to 41 s.", "Together these used 32 vCPU-minutes."]}}